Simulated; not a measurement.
{"formula": "CuNi2Mn3(PO4)6", "space_group": "P1", "property": "electric field gradients and quadrupole couplings", "method": {"name": "r²SCAN+U (U = 3 eV on Cu, 2.4 eV on Ni and 1.7 eV on Mn)", "program": "our DFT code", "known_error": "In our tests on 74 crystals, none a known magnet or with a U, 83 quadrupole couplings lay typically 10% from the measured ones, but small ones can be far off, and in four salts with nearly degenerate d orbitals Fe's Mössbauer splittings were mostly 1.6 to 3 times too large."}, "notes": ["The gradients are for atoms at rest. Vzz is the tensor's principal value of largest size. A coupling is the size of eQVzz/h, for the isotope's tabulated quadrupole moment Q (Stone, IAEA, INDC(NDS)-0833, 2021). A site's number counts its element's sites in the structure's order.", "The gradients are those of the magnetic state, whose order, uneven filling of the orbitals or slight distortion can give a site a gradient or an asymmetry that the structure's symmetry forbids. Where it makes a site's atoms differ, the largest is given. An NQR line leaves out the hyperfine field of that order, which would split it.", "The remaining notes are on the crystal's structure and ground state.", "In our tests on ten oxides and oxychlorides of divalent Cu, the gap in r²SCAN with a U missed measured ones by 0.4 eV on average, and was from 1.0 too narrow to 0.4 too wide.", "r²SCAN+U can choose the wrong magnetic order, or give one to a crystal that really has none.", "Where Cu is beyond divalent, the gap and the moments can be false: r²SCAN with a U gave both to LaCuO₃, whose films are paramagnetic metals (Wang et al., arXiv:2504.07369, 2025).", "With a U, an order of the d orbitals can distort a crystal far more than it really does."], "caution": "Some of these results are doubtful; see the notes after them.", "structure": {"cell": {"a": 8.243, "b": 8.268, "c": 8.321, "alpha": 60.92, "beta": 60.72, "gamma": 61.29}, "sites": [["Cu", "1a", 0, 0, 0], ["Ni", "1a", 0.1379, 0.1327, 0.1466], ["Ni", "1a", 0.639, 0.6346, 0.6442], ["Mn", "1a", 0.282, 0.2769, 0.2857], ["Mn", "1a", 0.4949, 0.4947, 0.506], ["Mn", "1a", 0.7808, 0.7781, 0.7887], ["P", "1a", 0.1022, 0.6727, 0.4028], ["P", "1a", 0.1845, 0.5936, 0.9013], ["P", "1a", 0.3919, 0.0961, 0.6849], ["P", "1a", 0.5997, 0.8892, 0.1863], ["P", "1a", 0.6763, 0.3918, 0.1094], ["P", "1a", 0.8913, 0.1832, 0.6015], ["O", "1a", 0.0132, 0.6356, 0.8449], ["O", "1a", 0.0639, 0.1829, 0.4033], ["O", "1a", 0.1104, 0.8657, 0.2437], ["O", "1a", 0.1346, 0.5111, 0.3388], ["O", "1a", 0.1739, 0.746, 0.954], ["O", "1a", 0.1894, 0.3916, 0.0685], ["O", "1a", 0.2252, 0.0974, 0.8787], ["O", "1a", 0.2444, 0.6067, 0.5057], ["O", "1a", 0.3351, 0.1277, 0.5199], ["O", "1a", 0.3917, 0.5545, 0.7388], ["O", "1a", 0.3998, 0.0584, 0.1935], ["O", "1a", 0.4822, 0.2458, 0.6315], ["O", "1a", 0.5198, 0.3239, 0.1338], ["O", "1a", 0.5529, 0.8898, 0.7079], ["O", "1a", 0.5589, 0.7311, 0.3938], ["O", "1a", 0.5988, 0.4895, 0.2585], ["O", "1a", 0.6321, 0.8307, 0.0214], ["O", "1a", 0.7004, 0.5511, 0.9015], ["O", "1a", 0.7342, 0.3899, 0.5551], ["O", "1a", 0.7633, 0.9381, 0.1625], ["O", "1a", 0.8316, 0.0136, 0.6435], ["O", "1a", 0.8692, 0.2335, 0.1192], ["O", "1a", 0.8921, 0.6958, 0.5621], ["O", "1a", 0.9386, 0.1743, 0.7561]], "relaxed_in": "r²SCAN+U (U = 3 eV on Cu, 2.4 eV on Ni and 1.7 eV on Mn)", "starting_structure": "a calculated one from the Materials Project"}, "values": {"sites": {"Cu": {"Vzz_1e21_V_per_m2": 29.8, "asymmetry": 0.06, "Vzz_axis": "towards a neighbouring O", "isotope": "63Cu", "quadrupole_coupling_size_MHz": 158, "highest_NQR_line_MHz": 79.2}, "Ni1": {"Vzz_1e21_V_per_m2": 1.2, "asymmetry": 0.76, "isotope": "61Ni", "quadrupole_coupling_size_MHz": 4.68, "highest_NQR_line_MHz": 2.56}, "Ni2": {"Vzz_1e21_V_per_m2": -1.69, "asymmetry": 0.49, "isotope": "61Ni", "quadrupole_coupling_size_MHz": 6.63, "highest_NQR_line_MHz": 3.44}, "Mn1": {"Vzz_1e21_V_per_m2": -1.38, "asymmetry": 0.83, "isotope": "55Mn", "quadrupole_coupling_size_MHz": 11.0, "highest_NQR_line_MHz": 2.99}, "Mn2": {"Vzz_1e21_V_per_m2": 1.76, "asymmetry": 0.57, "isotope": "55Mn", "quadrupole_coupling_size_MHz": 14.0, "highest_NQR_line_MHz": 3.98}, "Mn3": {"Vzz_1e21_V_per_m2": -0.99, "asymmetry": 0.98, "isotope": "55Mn", "quadrupole_coupling_size_MHz": 7.88, "highest_NQR_line_MHz": 2.09}, "P1": {"Vzz_1e21_V_per_m2": -3.03, "asymmetry": 0.27}, "P2": {"Vzz_1e21_V_per_m2": -3.83, "asymmetry": 0.27}, "P3": {"Vzz_1e21_V_per_m2": -2.2, "asymmetry": 0.38}, "P4": {"Vzz_1e21_V_per_m2": -2.94, "asymmetry": 0.36}, "P5": {"Vzz_1e21_V_per_m2": -2.91, "asymmetry": 0.3}, "P6": {"Vzz_1e21_V_per_m2": -3.69, "asymmetry": 0.3}, "O1": {"Vzz_1e21_V_per_m2": 13.1, "asymmetry": 0.13, "isotope": "17O", "quadrupole_coupling_size_MHz": 8.08, "highest_NQR_line_MHz": 2.42}, "O2": {"Vzz_1e21_V_per_m2": -11.0, "asymmetry": 0.8, "isotope": "17O", "quadrupole_coupling_size_MHz": 6.79, "highest_NQR_line_MHz": 1.86}, "O3": {"Vzz_1e21_V_per_m2": 10.3, "asymmetry": 0.39, "isotope": "17O", "quadrupole_coupling_size_MHz": 6.38, "highest_NQR_line_MHz": 1.86}, "O4": {"Vzz_1e21_V_per_m2": 12.6, "asymmetry": 0.26, "isotope": "17O", "quadrupole_coupling_size_MHz": 7.81, "highest_NQR_line_MHz": 2.31}, "O5": {"Vzz_1e21_V_per_m2": 8.66, "asymmetry": 0.26, "isotope": "17O", "quadrupole_coupling_size_MHz": 5.36, "highest_NQR_line_MHz": 1.59}, "O6": {"Vzz_1e21_V_per_m2": -11.2, "asymmetry": 0.78, "isotope": "17O", "quadrupole_coupling_size_MHz": 6.95, "highest_NQR_line_MHz": 1.91}, "O7": {"Vzz_1e21_V_per_m2": 10.1, "asymmetry": 0.74, "isotope": "17O", "quadrupole_coupling_size_MHz": 6.28, "highest_NQR_line_MHz": 1.73}, "O8": {"Vzz_1e21_V_per_m2": 11.9, "asymmetry": 0.21, "isotope": "17O", "quadrupole_coupling_size_MHz": 7.37, "highest_NQR_line_MHz": 2.19}, "O9": {"Vzz_1e21_V_per_m2": 12.5, "asymmetry": 0.25, "isotope": "17O", "quadrupole_coupling_size_MHz": 7.75, "highest_NQR_line_MHz": 2.3}, "O10": {"Vzz_1e21_V_per_m2": -10.8, "asymmetry": 0.92, "isotope": "17O", "quadrupole_coupling_size_MHz": 6.7, "highest_NQR_line_MHz": 1.8}, "O11": {"Vzz_1e21_V_per_m2": -11.2, "asymmetry": 0.81, "isotope": "17O", "quadrupole_coupling_size_MHz": 6.94, "highest_NQR_line_MHz": 1.89}, "O12": {"Vzz_1e21_V_per_m2": 12.2, "asymmetry": 0.23, "isotope": "17O", "quadrupole_coupling_size_MHz": 7.55, "highest_NQR_line_MHz": 2.24}, "O13": {"Vzz_1e21_V_per_m2": 12.2, "asymmetry": 0.29, "isotope": "17O", "quadrupole_coupling_size_MHz": 7.52, "highest_NQR_line_MHz": 2.22}, "O14": {"Vzz_1e21_V_per_m2": -11.7, "asymmetry": 0.78, "isotope": "17O", "quadrupole_coupling_size_MHz": 7.22, "highest_NQR_line_MHz": 1.98}, "O15": {"Vzz_1e21_V_per_m2": -10.8, "asymmetry": 0.93, "isotope": "17O", "quadrupole_coupling_size_MHz": 6.69, "highest_NQR_line_MHz": 1.79}, "O16": {"Vzz_1e21_V_per_m2": 12.2, "asymmetry": 0.18, "isotope": "17O", "quadrupole_coupling_size_MHz": 7.53, "highest_NQR_line_MHz": 2.25}, "O17": {"Vzz_1e21_V_per_m2": 12.8, "asymmetry": 0.17, "isotope": "17O", "quadrupole_coupling_size_MHz": 7.9, "highest_NQR_line_MHz": 2.36}, "O18": {"Vzz_1e21_V_per_m2": -11.6, "asymmetry": 0.76, "isotope": "17O", "quadrupole_coupling_size_MHz": 7.18, "highest_NQR_line_MHz": 1.98}, "O19": {"Vzz_1e21_V_per_m2": -10.5, "asymmetry": 0.96, "isotope": "17O", "quadrupole_coupling_size_MHz": 6.48, "highest_NQR_line_MHz": 1.73}, "O20": {"Vzz_1e21_V_per_m2": 10.1, "asymmetry": 0.21, "isotope": "17O", "quadrupole_coupling_size_MHz": 6.28, "highest_NQR_line_MHz": 1.87}, "O21": {"Vzz_1e21_V_per_m2": 12.8, "asymmetry": 0.15, "isotope": "17O", "quadrupole_coupling_size_MHz": 7.9, "highest_NQR_line_MHz": 2.36}, "O22": {"Vzz_1e21_V_per_m2": 10.2, "asymmetry": 0.42, "isotope": "17O", "quadrupole_coupling_size_MHz": 6.3, "highest_NQR_line_MHz": 1.83}, "O23": {"Vzz_1e21_V_per_m2": -11.8, "asymmetry": 0.71, "isotope": "17O", "quadrupole_coupling_size_MHz": 7.28, "highest_NQR_line_MHz": 2.02}, "O24": {"Vzz_1e21_V_per_m2": 8.78, "asymmetry": 0.25, "isotope": "17O", "quadrupole_coupling_size_MHz": 5.44, "highest_NQR_line_MHz": 1.61}}}, "ground_state": {"method": "r²SCAN+U", "program": "our DFT code", "energy_above_hull_meV_per_atom": 57, "magnetic_order": "ferrimagnetic", "kind_of_order_is_decided_in_this_method": false}, "notes_on_the_results": {"notes": ["By Löwdin's projections, Cu's d orbitals hold 9.15 electrons, and dxy + dx²−y² − (dxz + dyz)/2 − dz² is +0.77, with z along the axis of Vzz. These counts move charge from anions to cations, so they compare only between sites with like neighbours, and to about 0.03 electron. A positive imbalance makes Vzz more positive, but uneven p orbitals, which aren't counted, often outweigh it.", "The gradient at Ni1 and Ni2 is less sure than the known error says. In our repeats of gradients over 0.3 × 10²¹ V/m² that passed our other checks, our DFT code's and VASP's sizes differed by over a quarter at 17 of 48 sites of Ni and 12 of 44 of Ir, against 4% of all others.", "Where the asymmetry is near 1, Vzz's sign and axis say little.", "The remaining notes are on the crystal's structure and ground state.", "The crystal's relaxation began in space group R3 with 36 atoms in the primitive cell, and didn't keep that symmetry.", "The magnetic order is undecided, since the lowest states are too close to rank with confidence.", "The gap depends on the order: in r²SCAN+U and on the same k-points, another state, with opposed spins and no net moment, has a gap that is 0.26 eV wider.", "The electrons with a U may settle in several states, and this is the lowest that a search found in this cell."]}, "run_times": {"this_property": ["Our DFT code, r²SCAN+U single point with electric field gradients (36 atoms, 120 k-points, spin-polarised): 3.8 min on 16 vCPUs (AMD EPYC).", "Our DFT code, r²SCAN+U single point (36 atoms, 120 k-points, spin-polarised): 4.8 min on 16 vCPUs (AMD EPYC).", "Together these used 2.3 vCPU-hours."]}}